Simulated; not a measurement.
{"formula": "CsLi2(OH)3", "space_group": "P2_1/m", "property": "effective masses", "method": {"name": "r²SCAN without spin–orbit coupling or phonons, as the bare bands' conductivity masses, averaged over each edge's carriers at 300 K", "program": "The DFT code and BoltzTraP2 26.3.1", "known_error": "We have no test on bands as narrow as its holes', whose masses depend strongly on the functional, and whose real carriers often hop as small polarons, while in our tests the electrons' masses of 12 semiconductors were 8% off HSE06's."}, "notes": ["A carrier's mass is the harmonic mean over directions.", "The distance to the next band is the least at one k-point, among the states within 0.1 eV of the edge.", "The remaining notes are on the crystal's structure and ground state.", "The gap in r²SCAN is typically 20 to 30% too narrow, by our tests."], "caution": "The crystal's structure or ground state is in some doubt; see the notes after the results.", "values": {"electron_mass_mₑ": 0.52, "electron_masses_by_direction_mₑ": {"at 6° from [101]": 0.48, "along b": 0.53, "at 6° from [10−1]": 0.56}, "electron_density_of_states_mass_mₑ": 0.52, "effective_density_of_conduction_states_at_300_K_per_cm3": 9.3e+18, "conduction_bottom_at": "Γ", "distance_to_the_next_conduction_band_eV": 0.72, "hole_mass_mₑ": 6.7, "hole_masses_by_direction_mₑ": {"at 8° from [10−1]": 4.7, "at 8° from [101]": 5.9, "along b": 15}, "hole_density_of_states_mass_mₑ": 8.2, "effective_density_of_valence_states_at_300_K_per_cm3": 5.9e+20, "valence_top_at": "Γ", "distance_to_the_next_valence_band_eV": 0.0}, "structure": {"cell": {"a": 6.321, "b": 5.291, "c": 6.354, "beta": 106.16}, "sites": [["Cs", "2e", 0.1563, 0.25, 0.2747], ["Li", "4f", 0.3497, 0.0035, 0.8156], ["O", "2e", 0.1182, 0.25, 0.7881], ["O", "2e", 0.5977, 0.25, 0.9295], ["O", "2e", 0.6838, 0.25, 0.4093], ["H", "2e", -0.0066, 0.25, 0.6592], ["H", "2e", 0.6219, 0.25, 0.5312], ["H", "2e", 0.7307, 0.25, 0.8842]], "relaxed_in": "r²SCAN", "starting_structure": "a calculated one from the Materials Project"}, "ground_state": {"method": "r²SCAN", "program": "dft", "energy_above_hull_meV_per_atom": 0, "magnetic_order": "none"}, "notes_on_the_results": {"notes": ["The remaining notes are on the crystal's structure and ground state.", "Learned potentials relaxed some other structures of this formula and put them higher, and DFT didn't calculate them, so one may still be lower."]}, "run_times": {"this_property": ["r²SCAN single point with band energies, 5 runs (18 atoms, 54 k-points): from 8 s (bands at 222 k-points) to 14 s (bands at 285 k-points) on 16 vCPUs (AMD EPYC), summing to 50 s.", "r²SCAN single point with band energies (18 atoms, 54 k-points, bands at 29 k-points): 9 s on 4 vCPUs (AMD EPYC).", "BoltzTraP2, band interpolation and Boltzmann transport (18 atoms, 7 bands, 583 irreducible k-points): 29 s on 4 vCPUs (Intel Xeon).", "Together these used 16 vCPU-minutes."]}}